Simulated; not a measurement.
{"material": "Be(0001) on LiYF₄(112) (scheelite structure)", "family": "metal films on oxides and halides", "design": {"metal": "Be(0001)", "substrate": "LiYF4(112)"}, "interface": "Be(0001) on LiYF₄(112) (scheelite structure)", "metal_structure": "hcp", "model": "A clean film on a clean face, at 0 K. It is strained to a common cell with at least six of its atoms to a layer, and never to a smaller one or a multiple of that, even where the two lattices match, so it usually meets the face at many different sites. The work of adhesion is the work to part them, or twice the metal's surface energy if that is less. The contact angle follows from it by the Young–Dupré equation.", "method": "r²SCAN+rVV10 with PAW at 450 eV, in the DFT code. The learned potential PET-MAD searched for the face's reconstruction and the film's placing, and DFT relaxed the lowest that it found, with the ceramic's lower half held and the film's outer layers rigid. There is no dipole correction. Each material's crystal and surface energy, and an insulator's band edges, were calculated once beforehand, and aren't among this design's timed runs.", "check_against_measurements": {"summary": "The work of adhesion was compared with published wetting, mostly read at second hand (Harding 1970, Ogino 1973, Li 1992, Gladkikh 2015, and others). Nearly all is of liquid drops, whose works were divided by 0.78, the median ratio of the liquids' measured tensions to the calculated surface energies. On 46 pairs, changes were 0.73 J/m² off, against 0.84 for predicting none, but changes of substrate alone were no better than predicting none, and Fe, Co and Ni on silica came out about 1 J/m² too low. So the least change is supported only for a change of metal. A single contact angle, fitted to all pairs, does better, at 0.60. Pairs that reacted in the laboratory were left out, though some are allowed here, such as Ti on MgO. The angle was not scored, and the height and the barrier are unchecked. Three pairs that were found later, on Y₂O₃ and BaTiO₃, were missed by 0.4 to 0.6 J/m², and leave those figures nearly as they are. Only 16 of the listed crystals were compared, so the rest are unchecked, as are films of Sb, Bi and compounds.", "properties": {"work of adhesion": {"bar": "missed, with an error in a change of 0.73 J/m² where at most 0.45 was allowed, and 73% of signs right where 80% were needed", "least_change_taken_as_resolved": "0.8 J/m²"}}, "failed": {"a work of adhesion's change between two substrates": "an error in a change of 0.68 J/m², against a bar of 0.45 and 0.60 for predicting no change"}}, "work_of_adhesion_J_per_m2": 0.34, "work_to_part_J_per_m2": 0.34, "work_to_part_before_sides_relax_J_per_m2": 0.72, "work_to_part_by_PET_MAD_J_per_m2": 0.22, "given_back_as_sides_relax_J_per_m2": {"film": 0.19, "ceramic": 0.19}, "contact_angle_degrees": 146, "metal_surface_energy_J_per_m2": 1.99, "ceramic_surface_energy_mean_of_both_faces_J_per_m2": 0.75, "first_layer_above_highest_ceramic_atom_angstrom": 1.99, "first_layer_to_nearest_ceramic_atom": {"Be–F": {"least_angstrom": 1.62, "mean_angstrom": 2.89, "film_atoms": 31, "film_atoms_near_the_least": 4, "near_means_within_angstrom": 0.35}, "Be–Li": {"least_angstrom": 3.22, "mean_angstrom": 3.83, "film_atoms": 31, "film_atoms_near_the_least": 10, "near_means_within_angstrom": 0.35}, "Be–Y": {"least_angstrom": 3.36, "mean_angstrom": 3.9, "film_atoms": 31, "film_atoms_near_the_least": 12, "near_means_within_angstrom": 0.35}}, "in_the_top_angstrom_of_a_cell_of_the_bare_face": "4 F", "area_angstrom2": 140.8, "film_principal_strains": [0.0551, -0.027], "angle_as_laid_between_film_shortest_in_plane_bond_and_face_shortest_repeat_degrees": 11.5, "k_mesh": [3, 2, 1], "electron_barrier_with_HSE06_edges_eV": 4.4, "ceramic_HSE06_gap_on_its_mesh_eV": 10.41, "barrier_range_over_the_middle_atoms_eV": 0.78, "barrier_definition": "The bulk's HSE06 conduction edge, lined up on the electrostatic potential at the slab's middle atoms, less the slab's r²SCAN+rVV10 Fermi level. The range is the span of those atoms' line-ups. That span is between single sites of a thin, relaxed slab, and isn't the mean's error. In 173 test designs the innermost atoms alone moved the mean by at most about 0.25 eV.", "bulk_HSE06_and_r2SCAN_edges_seconds_on_16_CPUs": 134, "crystals": ["LiYF₄ is indexed in I41/a, with a = 5.135 Å, c = 10.692 Å, as DFT relaxed it. It started from the Crystallography Open Database's entry 2001129, which PET-MAD relaxed first."], "structure_relaxed_by_PET_MAD": {"cell_angstrom": [[-7.261, 6.462, 0.0], [-7.261, -12.925, 0.0], [0.0, 0.0, 26.864]], "elements": ["F", "F", "F", "F", "F", "F", "F", "F", "F", "F", "F", "F", "Li", "Li", "Li", "Li", "Li", "Li", "Y", "Y", "Y", "Y", "Y", "Y", "F", "F", "F", "F", "F", "F", "F", "F", "F", "F", "F", "F", "F", "F", "F", "F", "F", "F", "F", "F", "F", "F", "F", "F", "Li", "Li", "Li", "Li", "Li", "Li", "Y", "Y", "Y", "Y", "Y", "Y", "F", "F", "F", "F", "F", "F", "F", "F", "F", "F", "F", "F", "F", "F", "F", "F", "F", "F", "F", "F", "F", "F", "F", "F", "Li", "Li", "Li", "Li", "Li", "Li", "Y", "Y", "Y", "Y", "Y", "Y", "F", "F", "F", "F", "F", "F", "F", "F", "F", "F", "F", "F", "Be", "Be", "Be", "Be", "Be", "Be", "Be", "Be", "Be", "Be", "Be", "Be", "Be", "Be", "Be", "Be", "Be", "Be", "Be", "Be", "Be", "Be", "Be", "Be", "Be", "Be", "Be", "Be", "Be", "Be", "Be", "Be", "Be", "Be", "Be", "Be", "Be", "Be", "Be", "Be", "Be", "Be", "Be", "Be", "Be", "Be", "Be", "Be", "Be", "Be", "Be", "Be", "Be", "Be", "Be", "Be", "Be", "Be", "Be", "Be", "Be", "Be", "Be", "Be", "Be", "Be", "Be", "Be", "Be", "Be", "Be", "Be", "Be", "Be", "Be", "Be", "Be", "Be", "Be", "Be", "Be", "Be", "Be", "Be", "Be", "Be", "Be", "Be", "Be", "Be", "Be", "Be", "Be", "Be", "Be", "Be", "Be", "Be", "Be", "Be", "Be", "Be", "Be", "Be", "Be", "Be", "Be", "Be", "Be", "Be", "Be", "Be", "Be", "Be", "Be", "Be", "Be", "Be", "Be", "Be", "Be", "Be", "Be", "Be"], "positions_angstrom": [[-8.459, -5.653, 5.5], [-1.198, 0.809, 5.5], [-8.459, 0.809, 5.5], [-12.896, -5.433, 5.938], [-5.635, 1.029, 5.938], [-5.635, -5.433, 5.938], [-10.982, -1.295, 5.834], [-10.982, -7.757, 5.834], [-3.721, -1.295, 5.834], [-7.106, -8.415, 6.214], [-7.106, 4.51, 6.214], [-7.106, -1.952, 6.214], [-5.363, -7.232, 6.499], [-12.624, -7.232, 6.499], [-5.363, -0.77, 6.499], [-10.995, -4.193, 6.659], [-3.734, 2.269, 6.659], [-3.734, -4.193, 6.659], [-9.093, -0.933, 6.69], [-9.093, -7.395, 6.69], [-1.832, -0.933, 6.69], [-7.234, -4.217, 6.705], [-7.234, -10.68, 6.705], [-7.234, 2.245, 6.705], [-9.295, -3.234, 6.669], [-9.295, -9.696, 6.669], [-2.033, -3.234, 6.669], [-12.498, -3.502, 7.533], [-5.236, 2.961, 7.533], [-5.236, -3.502, 7.533], [-10.359, -5.683, 7.56], [-3.098, 0.779, 7.56], [-10.359, 0.779, 7.56], [-7.612, -6.054, 7.892], [-7.612, -12.516, 7.892], [-7.612, 0.409, 7.892], [-5.026, -7.472, 8.483], [-12.287, -7.472, 8.483], [-5.026, -1.01, 8.483], [-9.491, -1.293, 8.842], [-9.491, -7.755, 8.842], [-2.23, -1.293, 8.842], [-7.491, -3.393, 8.804], [-7.491, -9.855, 8.804], [-7.491, 3.07, 8.804], [-10.683, -3.844, 9.544], [-3.422, 2.619, 9.544], [-3.422, -3.844, 9.544], [-9.077, -2.888, 9.684], [-9.077, -9.35, 9.684], [-1.815, -2.888, 9.684], [-7.261, -6.119, 9.683], [-7.261, -12.582, 9.683], [-7.261, 0.343, 9.683], [-5.446, -9.35, 9.684], [-5.446, 3.574, 9.684], [-5.446, -2.888, 9.684], [-10.892, -6.119, 9.683], [-3.631, 0.343, 9.683], [-3.631, -6.119, 9.683], [-12.918, -5.157, 9.855], [-5.654, 1.313, 9.831], [-5.655, -5.148, 9.845], [-8.859, -5.639, 10.601], [-1.622, 0.817, 10.609], [-8.842, 0.829, 10.599], [-6.836, -7.714, 10.527], [-6.845, 5.226, 10.534], [-6.836, -1.232, 10.556], [-11.278, -1.553, 10.855], [-11.292, -8.006, 10.859], [-4.058, -1.528, 10.899], [-8.571, -3.057, 11.564], [-8.623, -9.52, 11.539], [-8.652, 3.427, 11.535], [-5.924, -9.778, 11.868], [-6.01, 3.169, 11.873], [-5.893, -3.257, 11.862], [-11.1, -5.49, 11.885], [-3.911, 0.903, 11.903], [-3.845, -5.545, 11.865], [-7.116, -12.196, 12.69], [-6.998, 0.656, 12.774], [-7.025, -5.771, 12.668], [-12.653, -4.901, 12.738], [-5.227, 1.829, 12.874], [-5.292, -4.788, 12.807], [-10.901, -1.732, 12.725], [-10.915, -8.137, 12.731], [-3.604, -1.784, 12.732], [-9.114, -4.902, 12.734], [-9.199, -11.324, 12.711], [-9.138, 1.579, 12.699], [-7.226, -1.594, 12.67], [-7.173, -8.042, 12.66], [-7.227, 4.917, 12.666], [-9.239, -0.71, 12.93], [-9.233, -7.171, 12.965], [-2.024, -0.69, 12.97], [-5.236, -7.645, 13.416], [-12.532, -7.546, 13.351], [-5.296, -1.511, 13.843], [-10.527, -3.427, 13.372], [-3.508, 2.997, 13.256], [-3.448, -3.526, 13.286], [-7.548, -3.44, 13.973], [-7.879, -9.79, 13.972], [-8.082, 3.253, 14.017], [-19.891, -8.121, 15.457], [-18.258, -6.487, 15.978], [-16.669, -4.915, 16.031], [-22.728, -13.807, 15.98], [-21.099, -12.194, 15.959], [-19.472, -10.557, 15.959], [-17.823, -8.87, 16.016], [-16.169, -7.132, 15.954], [-21.795, -18.468, 15.976], [-22.285, -16.14, 15.601], [-20.645, -14.442, 15.969], [-18.984, -12.792, 15.959], [-17.368, -11.182, 15.974], [-15.677, -9.481, 15.627], [-14.074, -7.741, 16.034], [-20.157, -16.781, 16.012], [-18.544, -15.081, 15.979], [-16.874, -13.428, 15.935], [-15.246, -11.824, 16.001], [-13.544, -10.093, 16.025], [-19.247, -21.331, 15.948], [-19.683, -19.021, 15.961], [-18.056, -17.392, 15.909], [-16.47, -15.699, 16.037], [-14.774, -14.033, 16.04], [-13.112, -12.314, 15.966], [-18.742, -4.233, 15.917], [-24.417, -15.49, 16.017], [-17.581, -19.67, 15.961], [-15.994, -18.068, 16.033], [-21.639, -9.924, 15.585], [-20.312, -9.443, 17.687], [-18.672, -7.805, 17.744], [-17.028, -6.161, 17.798], [-23.11, -15.108, 17.757], [-21.49, -13.44, 17.798], [-19.846, -11.774, 17.79], [-18.216, -10.127, 17.768], [-16.556, -8.434, 17.758], [-14.932, -6.771, 17.809], [-22.64, -17.391, 17.742], [-21.01, -15.734, 17.768], [-19.387, -14.067, 17.771], [-17.732, -12.409, 17.79], [-16.098, -10.721, 17.737], [-14.45, -9.065, 17.754], [-20.54, -18.033, 17.798], [-18.899, -16.369, 17.772], [-17.274, -14.688, 17.799], [-15.637, -13.046, 17.79], [-13.982, -11.357, 17.783], [-12.329, -9.688, 17.795], [-20.078, -20.31, 17.776], [-18.427, -18.652, 17.787], [-16.803, -17.0, 17.787], [-15.161, -15.321, 17.774], [-13.514, -13.63, 17.767], [-19.132, -5.509, 17.789], [-17.495, -3.862, 17.782], [-17.972, -20.948, 17.792], [-23.596, -12.843, 17.797], [-21.94, -11.129, 17.728], [-19.936, -8.214, 19.579], [-18.297, -6.546, 19.579], [-16.657, -4.878, 19.579], [-22.747, -13.842, 19.579], [-21.108, -12.174, 19.579], [-19.468, -10.507, 19.579], [-17.828, -8.839, 19.579], [-16.189, -7.171, 19.579], [-21.81, -18.428, 19.579], [-22.279, -16.135, 19.579], [-20.639, -14.468, 19.579], [-18.999, -12.8, 19.579], [-17.36, -11.132, 19.579], [-15.72, -9.464, 19.579], [-14.08, -7.797, 19.579], [-20.171, -16.761, 19.579], [-18.531, -15.093, 19.579], [-16.891, -13.425, 19.579], [-15.252, -11.758, 19.579], [-13.612, -10.09, 19.579], [-19.234, -21.347, 19.579], [-19.702, -19.054, 19.579], [-18.062, -17.386, 19.579], [-16.423, -15.718, 19.579], [-14.783, -14.051, 19.579], [-13.144, -12.383, 19.579], [-18.765, -4.253, 19.579], [-24.387, -15.51, 19.579], [-17.594, -19.679, 19.579], [-15.954, -18.011, 19.579], [-21.576, -9.881, 19.579], [-20.327, -9.534, 21.364], [-18.687, -7.866, 21.364], [-17.047, -6.198, 21.364], [-23.138, -15.162, 21.364], [-21.498, -13.495, 21.364], [-19.858, -11.827, 21.364], [-18.219, -10.159, 21.364], [-16.579, -8.492, 21.364], [-14.939, -6.824, 21.364], [-22.669, -17.456, 21.364], [-21.03, -15.788, 21.364], [-19.39, -14.12, 21.364], [-17.75, -12.452, 21.364], [-16.11, -10.785, 21.364], [-14.471, -9.117, 21.364], [-20.561, -18.081, 21.364], [-18.921, -16.413, 21.364], [-17.282, -14.746, 21.364], [-15.642, -13.078, 21.364], [-14.002, -11.41, 21.364], [-12.363, -9.742, 21.364], [-20.092, -20.374, 21.364], [-18.453, -18.706, 21.364], [-16.813, -17.038, 21.364], [-15.174, -15.371, 21.364], [-13.534, -13.703, 21.364], [-19.156, -5.573, 21.364], [-17.516, -3.906, 21.364], [-17.984, -20.999, 21.364], [-23.606, -12.869, 21.364], [-21.966, -11.202, 21.364]]}, "structure_relaxed_by_DFT": {"cell_angstrom": [[-7.261, 6.462, 0.0], [-7.261, -12.925, 0.0], [0.0, 0.0, 26.864]], "elements": ["F", "F", "F", "F", "F", "F", "F", "F", "F", "F", "F", "F", "Li", "Li", "Li", "Li", "Li", "Li", "Y", "Y", "Y", "Y", "Y", "Y", "F", "F", "F", "F", "F", "F", "F", "F", "F", "F", "F", "F", "F", "F", "F", "F", "F", "F", "F", "F", "F", "F", "F", "F", "Li", "Li", "Li", "Li", "Li", "Li", "Y", "Y", "Y", "Y", "Y", "Y", "F", "F", "F", "F", "F", "F", "F", "F", "F", "F", "F", "F", "F", "F", "F", "F", "F", "F", "F", "F", "F", "F", "F", "F", "Li", "Li", "Li", "Li", "Li", "Li", "Y", "Y", "Y", "Y", "Y", "Y", "F", "F", "F", "F", "F", "F", "F", "F", "F", "F", "F", "F", "Be", "Be", "Be", "Be", "Be", "Be", "Be", "Be", "Be", "Be", "Be", "Be", "Be", "Be", "Be", "Be", "Be", "Be", "Be", "Be", "Be", "Be", "Be", "Be", "Be", "Be", "Be", "Be", "Be", "Be", "Be", "Be", "Be", "Be", "Be", "Be", "Be", "Be", "Be", "Be", "Be", "Be", "Be", "Be", "Be", "Be", "Be", "Be", "Be", "Be", "Be", "Be", "Be", "Be", "Be", "Be", "Be", "Be", "Be", "Be", "Be", "Be", "Be", "Be", "Be", "Be", "Be", "Be", "Be", "Be", "Be", "Be", "Be", "Be", "Be", "Be", "Be", "Be", "Be", "Be", "Be", "Be", "Be", "Be", "Be", "Be", "Be", "Be", "Be", "Be", "Be", "Be", "Be", "Be", "Be", "Be", "Be", "Be", "Be", "Be", "Be", "Be", "Be", "Be", "Be", "Be", "Be", "Be", "Be", "Be", "Be", "Be", "Be", "Be", "Be", "Be", "Be", "Be", "Be", "Be", "Be", "Be", "Be", "Be"], "positions_angstrom": [[-8.459, -5.653, 5.5], [-1.198, 0.809, 5.5], [-8.459, 0.809, 5.5], [-12.896, -5.433, 5.938], [-5.635, 1.029, 5.938], [-5.635, -5.433, 5.938], [-10.982, -1.295, 5.834], [-10.982, -7.757, 5.834], [-3.721, -1.295, 5.834], [-7.106, -8.415, 6.214], [-7.106, 4.51, 6.214], [-7.106, -1.952, 6.214], [-5.363, -7.232, 6.499], [-12.624, -7.232, 6.499], [-5.363, -0.77, 6.499], [-10.995, -4.193, 6.659], [-3.734, 2.269, 6.659], [-3.734, -4.193, 6.659], [-9.093, -0.933, 6.69], [-9.093, -7.395, 6.69], [-1.832, -0.933, 6.69], [-7.234, -4.217, 6.705], [-7.234, -10.68, 6.705], [-7.234, 2.245, 6.705], [-9.295, -3.234, 6.669], [-9.295, -9.696, 6.669], [-2.033, -3.234, 6.669], [-12.498, -3.502, 7.533], [-5.236, 2.961, 7.533], [-5.236, -3.502, 7.533], [-10.359, -5.683, 7.56], [-3.098, 0.779, 7.56], [-10.359, 0.779, 7.56], [-7.612, -6.054, 7.892], [-7.612, -12.516, 7.892], [-7.612, 0.409, 7.892], [-5.026, -7.472, 8.483], [-12.287, -7.472, 8.483], [-5.026, -1.01, 8.483], [-9.491, -1.293, 8.842], [-9.491, -7.755, 8.842], [-2.23, -1.293, 8.842], [-7.491, -3.393, 8.804], [-7.491, -9.855, 8.804], [-7.491, 3.07, 8.804], [-10.683, -3.844, 9.544], [-3.422, 2.619, 9.544], [-3.422, -3.844, 9.544], [-9.077, -2.888, 9.684], [-9.077, -9.35, 9.684], [-1.815, -2.888, 9.684], [-7.261, -6.119, 9.683], [-7.261, -12.582, 9.683], [-7.261, 0.343, 9.683], [-5.446, -9.35, 9.684], [-5.446, 3.574, 9.684], [-5.446, -2.888, 9.684], [-10.892, -6.119, 9.683], [-3.631, 0.343, 9.683], [-3.631, -6.119, 9.683], [-12.918, -5.158, 9.832], [-5.654, 1.319, 9.805], [-5.654, -5.147, 9.812], [-8.858, -5.613, 10.542], [-1.638, 0.837, 10.566], [-8.844, 0.843, 10.555], [-6.835, -7.722, 10.498], [-6.857, 5.222, 10.501], [-6.825, -1.223, 10.529], [-11.263, -1.56, 10.821], [-11.279, -8.006, 10.828], [-4.058, -1.526, 10.882], [-8.542, -3.044, 11.515], [-8.611, -9.516, 11.506], [-8.638, 3.431, 11.494], [-5.908, -9.784, 11.854], [-6.014, 3.192, 11.858], [-5.894, -3.255, 11.825], [-11.081, -5.463, 11.843], [-3.934, 0.896, 11.874], [-3.844, -5.559, 11.827], [-7.174, -12.171, 12.608], [-7.001, 0.676, 12.713], [-7.026, -5.76, 12.577], [-12.693, -4.993, 12.677], [-5.253, 1.838, 12.837], [-5.305, -4.803, 12.752], [-10.889, -1.715, 12.691], [-10.922, -8.103, 12.707], [-3.616, -1.774, 12.726], [-9.095, -4.882, 12.686], [-9.231, -11.297, 12.68], [-9.148, 1.596, 12.66], [-7.228, -1.581, 12.642], [-7.158, -8.039, 12.644], [-7.243, 4.939, 12.645], [-9.227, -0.688, 12.867], [-9.216, -7.149, 12.887], [-2.041, -0.67, 12.901], [-5.22, -7.557, 13.287], [-12.546, -7.381, 13.169], [-5.316, -1.526, 13.814], [-10.46, -3.387, 13.313], [-3.551, 3.017, 13.163], [-3.476, -3.532, 13.193], [-7.481, -3.451, 13.927], [-7.881, -9.788, 13.933], [-8.127, 3.269, 13.968], [-19.88, -8.104, 15.431], [-18.262, -6.502, 16.007], [-16.674, -4.914, 16.058], [-22.74, -13.827, 16.008], [-21.112, -12.219, 15.989], [-19.475, -10.589, 15.99], [-17.836, -8.879, 16.066], [-16.175, -7.148, 15.979], [-21.801, -18.483, 16.004], [-22.295, -16.155, 15.567], [-20.668, -14.467, 16.019], [-18.99, -12.815, 15.97], [-17.361, -11.196, 16.005], [-15.686, -9.5, 15.585], [-14.083, -7.772, 16.059], [-20.174, -16.802, 16.041], [-18.569, -15.1, 16.014], [-16.88, -13.45, 15.972], [-15.242, -11.841, 16.034], [-13.552, -10.114, 16.068], [-19.252, -21.353, 16.005], [-19.694, -19.054, 15.976], [-18.072, -17.42, 15.96], [-16.486, -15.742, 16.093], [-14.769, -14.064, 16.077], [-13.113, -12.334, 16.002], [-18.745, -4.251, 15.959], [-24.421, -15.518, 16.061], [-17.593, -19.696, 15.994], [-16.014, -18.078, 16.061], [-21.659, -9.947, 15.542], [-20.307, -9.413, 17.657], [-18.664, -7.789, 17.786], [-17.022, -6.155, 17.819], [-23.104, -15.101, 17.786], [-21.495, -13.436, 17.828], [-19.847, -11.773, 17.821], [-18.211, -10.12, 17.799], [-16.547, -8.424, 17.792], [-14.928, -6.769, 17.835], [-22.627, -17.377, 17.755], [-20.995, -15.733, 17.805], [-19.391, -14.057, 17.801], [-17.736, -12.4, 17.819], [-16.088, -10.709, 17.766], [-14.436, -9.062, 17.791], [-20.534, -18.036, 17.831], [-18.891, -16.367, 17.8], [-17.278, -14.677, 17.831], [-15.642, -13.03, 17.819], [-13.98, -11.361, 17.819], [-12.317, -9.683, 17.829], [-20.076, -20.309, 17.806], [-18.422, -18.651, 17.816], [-16.798, -16.997, 17.839], [-15.172, -15.313, 17.812], [-13.516, -13.612, 17.8], [-19.126, -5.504, 17.82], [-17.486, -3.858, 17.826], [-17.97, -20.939, 17.832], [-23.593, -12.84, 17.822], [-21.936, -11.118, 17.736], [-19.937, -8.214, 19.605], [-18.298, -6.547, 19.605], [-16.658, -4.879, 19.605], [-22.748, -13.843, 19.605], [-21.108, -12.175, 19.605], [-19.469, -10.507, 19.605], [-17.829, -8.84, 19.605], [-16.189, -7.172, 19.605], [-21.811, -18.429, 19.605], [-22.28, -16.136, 19.605], [-20.64, -14.468, 19.605], [-19.0, -12.8, 19.605], [-17.361, -11.133, 19.605], [-15.721, -9.465, 19.605], [-14.081, -7.797, 19.605], [-20.172, -16.761, 19.605], [-18.532, -15.094, 19.605], [-16.892, -13.426, 19.605], [-15.252, -11.758, 19.605], [-13.613, -10.09, 19.605], [-19.234, -21.347, 19.605], [-19.703, -19.054, 19.605], [-18.063, -17.387, 19.605], [-16.424, -15.719, 19.605], [-14.784, -14.051, 19.605], [-13.144, -12.384, 19.605], [-18.766, -4.254, 19.605], [-24.388, -15.51, 19.605], [-17.595, -19.68, 19.605], [-15.955, -18.012, 19.605], [-21.577, -9.882, 19.605], [-20.328, -9.534, 21.39], [-18.688, -7.867, 21.39], [-17.048, -6.199, 21.39], [-23.138, -15.163, 21.39], [-21.499, -13.495, 21.39], [-19.859, -11.828, 21.39], [-18.22, -10.16, 21.39], [-16.58, -8.492, 21.39], [-14.94, -6.824, 21.39], [-22.67, -17.456, 21.39], [-21.03, -15.788, 21.39], [-19.391, -14.121, 21.39], [-17.751, -12.453, 21.39], [-16.111, -10.785, 21.39], [-14.472, -9.118, 21.39], [-20.562, -18.081, 21.39], [-18.922, -16.414, 21.39], [-17.283, -14.746, 21.39], [-15.643, -13.078, 21.39], [-14.003, -11.411, 21.39], [-12.364, -9.743, 21.39], [-20.093, -20.374, 21.39], [-18.454, -18.707, 21.39], [-16.814, -17.039, 21.39], [-15.174, -15.371, 21.39], [-13.535, -13.704, 21.39], [-19.156, -5.574, 21.39], [-17.517, -3.906, 21.39], [-17.985, -21.0, 21.39], [-23.607, -12.87, 21.39], [-21.967, -11.202, 21.39]]}, "run_times": ["search of a film's placings with PET-MAD (232 atoms): 235 s on 16 vCPUs (Intel Xeon).", "r²SCAN+rVV10 relaxation of a slab, 5 runs (108 to 232 atoms): 80 to 362 s each on 16 vCPUs (AMD EPYC, Intel Xeon).", "r²SCAN+rVV10 levels of a slab (232 atoms): 117 s on 16 vCPUs (Intel Xeon)."]}